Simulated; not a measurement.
{"formula": "MgCd4Te5", "space_group": "I-4m2", "property": "point defect", "of": {"defect": "Li on Cd's site", "site": ["Cd", "4e", 0, 0, 0.1997]}, "method": {"name": "r²SCAN+rVV10 supercell at one k-point, searched from several starting structures in PBEsol, corrected for its size, and set against HSE06's band edges", "program": "VASP 6.6.1, with our DFT code for the band edges and the permittivity, and pydefect 0.10.1 for the correction", "known_error": "Twenty-four acceptors' levels were 0.26 eV from measured ones on average, and mostly too deep; formation energies were 0.5 eV off for Schottky and Frenkel pairs, nearly all in halides, and a like calculation of neutral oxygen vacancies was 0.8 eV off."}, "notes": ["Charges from +1 to −1 were calculated, in a supercell of 50 atoms whose images lie 10.3 Å apart. There, at one mean-value k-point, away from Γ, VASP relaxed twelve defect structures with PBEsol, and then, with r²SCAN+rVV10, the best at each charge that the defect held. A relaxation stops, often at its first step in the second functional, once it is predicted to gain under 4 meV more in the first or 8 meV in the second, and that gain is counted. One that runs out of steps may have up to 50 meV left. The size correction (after Kumagai and Oba) uses a static permittivity of 9.6 to 9.7 by axis. Of two sites it is on the one that is lowest at a charge of −1, by 0.00 eV in PBEsol. Its other charges were started only there, and on another site its levels may differ.", "Only the nearest neighbours are listed, so longer bonds may be left out.", "The remaining notes are on the crystal's structure and ground state.", "The gap in r²SCAN+rVV10 is typically 20 to 30% too narrow, by our tests.", "With spin–orbit coupling a gap in r²SCAN+rVV10 is usually too narrow, so it needn't be nearer the real one than the gap without."], "structure": {"cell": {"a": 4.602, "c": 32.477}, "sites": [["Mg", "2a", 0, 0, 0], ["Cd", "4e", 0, 0, 0.1997], ["Cd", "4e", 0, 0, 0.4009], ["Te", "2c", 0, 0.5, 0.25], ["Te", "4f", 0, 0.5, 0.0484], ["Te", "4f", 0, 0.5, 0.6494]], "relaxed_in": "r²SCAN+rVV10", "starting_structure": "a calculated one, made by putting other elements into a structure from the Materials Project or the Crystallography Open Database and relaxing it with the learned potential PET-OMat"}, "values": {"host_band_gap_eV": 1.86, "stable_charges": [0, -1], "transition_levels": [{"charges": "0/-1", "above_valence_band_eV": 0.07, "below_conduction_band_eV": 1.79, "kind": "shallow acceptor"}], "formation_energy_with_fermi_level_at_valence_band_top_eV": {"+1": 1.32, "0": 1.07, "-1": 1.15}, "formation_energy_with_fermi_level_in_mid_gap_eV": 0.22, "growth_for_these_energies": {"favours_the_defect": "most", "chemical_potentials_from_elements_at_0_K_eV": {"Li": -1.72, "Cd": -0.94}, "in_equilibrium_with": ["solid CdTe from the Materials Project", "solid MgTe from the Materials Project", "solid Li₂Te from the Materials Project", "solid MgTe₂ from the Materials Project"]}}, "ground_state": {"method": "r²SCAN+rVV10", "program": "our DFT code", "energy_above_hull_meV_per_atom": 1, "magnetic_order": "none"}, "notes_on_the_results": {"notes": ["Aligned by the mean electrostatic potential, HSE06's valence-band top lies 0.23 eV below r²SCAN+rVV10's, and its conduction-band bottom 0.16 eV above r²SCAN+rVV10's, whose gap is 1.47 eV with the supercell's settings. These values leave out spin–orbit coupling, which narrows the ground state's gap by 0.25 eV. Unless it is said below, a deep level stays put while those edges move, so its depth changes by that edge's shift.", "The level (0/−1) is shallow: no deeper state of its hole was found by a search that began in PBEsol, and a hydrogen-like model with a calculated band mass of 0.52 free-electron masses binds it by roughly 0.075 eV. No positive state was found to be stable in the gap (though the crossing (+1/−1) lies only 0.09 eV inside the valence band).", "At a charge of −1, it has 4 Te at 2.74 Å, where Cd had 4 Te at 2.82 Å.", "At a charge of +1 it or the atoms near it can rearrange, but the best such structure that was found misses being stable by 0.25 eV where it comes nearest: it has 4 Te at 2.61 to 2.79 Å, where Cd had 4 Te at 2.82 Å, and lies 0.6 Å off the site, and 2 Te atoms have moved 0.9 Å off their sites, and two Te have formed a bond of 2.85 Å.", "These energies put the crystal 1 meV per atom above its competing phases of other formulas, which is within the functional's error, so it is taken as level with them, which narrows the chemical potentials' range or fixes them.", "With the Fermi level less than 0.71 eV below the conduction-band bottom its energy is below zero, so it would form until it had pushed the Fermi level back."]}, "run_times": {"this_property": ["Our DFT code, r²SCAN single point, 2 runs (10 atoms): 7 s (25 k-points) and 15 s (128 k-points) on 4 vCPUs (Intel Xeon Platinum 8488C).", "Our DFT code, r²SCAN single point with band energies, 3 runs (10 atoms): from 10 s (25 k-points, bands at 3 k-points) to 24 s (25 k-points, bands at 49 k-points) on 4 vCPUs, summing to 45 s.", "Our DFT code, HSE06 single point (10 atoms, 25 k-points): 37 s on 16 vCPUs (AMD EPYC).", "Our DFT code, r²SCAN DFPT Γ-point phonons, permittivity and Born charges with their ground state (10 atoms, 49 k-points, 200-point k-mesh for the density and further k-points of its own for the field's response): 3.2 min on 4 vCPUs (AMD EPYC 9R45).", "pydefect, finite-size charge corrections, 12 runs: 2 to 5 s each on 4 vCPUs, summing to 29 s.", "Its runs, timed or not, include those on the perfect crystal, and any on an element, but not those behind its hull of competing phases."]}}